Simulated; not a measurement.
{"formula": "Al1.5Y0.5O3", "space_group": "R-3c", "property": "random alloy", "of": {"alloy": "(Al1-xYx)2O3", "x": 0.25}, "method": {"name": "r²SCAN on a special quasirandom cell of 120 atoms, at 0 K and without the entropy of mixing; the gap is HSE06's without spin–orbit coupling, self-consistent on one k-point, plus what a dense mesh adds in the end members, and with degenerate band edges averaged", "program": "The DFT code, and icet 4.0 for the arrangement"}, "notes": ["The distances are means over each shared site's 6 nearest atoms in the structure that is given, and leave out any bond that the cell has formed since.", "The formation energy is relative to fcc Al, hcp Y (ferromagnetic in r²SCAN, unlike the real metal; the moments lower that metal by about 40 meV per Y atom) and O₂ molecules."], "caution": "Some of these results are doubtful; see the notes after them.", "values": {"band_gap_eV": 6.11, "band_gap_with_spin_orbit_eV": 6.11, "gap_type": null, "bowing_at_this_x_eV": null, "end_members_gaps_in_this_structure_eV": {"Al2O3": 8.1, "Y2O3": 6.05}, "mixing_energy_meV_per_atom": 136.0, "interaction_parameter_eV_per_shared_site": 1.813, "formation_energy_eV_per_atom": -3.3, "density_g_per_cm3": 4.39, "volume_Å3_per_atom": 10.07, "volume_above_vegards_law_percent": 2.8, "mean_lengths_of_the_given_structures_bonds_Å": {"Al–O": 2.0, "Y–O": 2.34}}, "structure": {"cell": {"a": 5.054, "c": 13.683}, "sites": [[{"Al": 0.75, "Y": 0.25}, "12c", 0, 0, 0.1401], ["O", "18e", 0.3052, 0, 0.25]], "relaxed_in": "r²SCAN", "starting_structure": "one between the relaxed Al2O3 and Y2O3, both begun in the structure of Al2O3, which is a measured one from the Crystallography Open Database"}, "ground_state": {"method": "r²SCAN", "program": "dft", "energy_above_hull_meV_per_atom": 188}, "notes_on_the_results": {"notes": ["The cell didn't keep the structure that is given, since its atoms moved up to 1.3 Å from their sites, so its values are those of a distorted form.", "The valence top has only 9% of its weight at Γ, unlike an end member's, so the gap counts as neither direct nor indirect. It may be narrower in a larger cell.", "The bowing has no value, since a band edge is unlike the end members'. Taken as they stand, the gaps would give 8.01 eV.", "That figure is of the gap at Γ, which is 8.10 eV in Al2O3 and 6.16 in Y2O3.", "Among measured and predicted phases the hull is of Y3Al5O12 (Ia-3d) and Al2O3 (R-3c), and lies 52 meV per atom below the end members in this structure, from which the mixing energy is taken.", "The structure is the supercell's average, in Al2O3's symmetry, and the atoms lie up to 1.30 Å from its sites. A learned potential took the relaxation's first steps, and DFT finished it.", "Another structure of this formula, one from the Materials Project in space group C2/c, lies 146 meV per atom below the crystal. That structure has a formation energy of −3.447 eV per atom and 10.7 Å³ per atom, and is listed with 20 atoms in its primitive cell. On its own mesh of k-points, that structure's gap is 5.2 eV in r²SCAN."], "on_the_method": {"known_error": "In our tests on 19 crystals other than halides to which it gave over 6 eV, HSE06 missed the measured gap, mostly an edge of absorption, by 0.65 eV on average, and was usually too narrow."}}, "run_times": {"this_property": ["r²SCAN single point, 7 runs (10 atoms): from 3 s (100 k-points, spin-polarised) to 11 s (320 k-points) on 4 vCPUs, summing to 48 s.", "r²SCAN relaxation, 4 runs (10 atoms): from 5 s (100 k-points, 5 steps) to 7 s (50 k-points, 2 steps) on 4 vCPUs, summing to 26 s.", "r²SCAN relaxation (120 atoms, 2×2×2 k-mesh, 6 steps): 58 s on 16 vCPUs (AMD EPYC).", "r²SCAN single point with band energies, 7 runs (10 atoms): from 2 s (100 k-points, bands at 3 k-points) to 8 s (12 k-points, bands at 6 k-points) on 4 vCPUs, summing to 41 s.", "r²SCAN single point with band energies (120 atoms, 1 k-point, bands at 13 k-points): 41 s on 16 vCPUs (AMD EPYC).", "The learned potential PET-MAD, first guess at the structure, which DFT may not use (10 atoms): 17 s on 4 vCPUs (AMD EPYC).", "The learned potential PET-MAD, relaxations of the shaken end members, with the choice of their supercell (120 atoms): 43 s on 4 vCPUs (AMD EPYC).", "HSE06 single point with band energies, 4 runs (10 atoms, bands at 6 k-points): from 10 s (4×4×4 k-mesh) to 22 s (12 k-points) on 16 vCPUs (AMD EPYC), summing to 55 s.", "icet and the learned potential PET-MAD, search for a special quasirandom structure, and its relaxation to start DFT from (120 atoms): 3.8 min on 4 vCPUs (AMD EPYC).", "r²SCAN+SOC single point with band energies, 2 runs (10 atoms, 12 k-points, bands at 6 k-points): 5 to 9 s each on 4 vCPUs (AMD EPYC).", "HSE06 single point with unfolded bands (120 atoms, 1 k-point, bands at 5 k-points): 17 min on 16 vCPUs (AMD EPYC).", "Together these used 5.8 vCPU-hours.", "Its runs, timed or not, include those on its pure end members."]}}